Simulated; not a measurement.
{"formula": "BaMnO3", "space_group": "P6_3mc", "property": "relaxed structure and ground state", "method": {"name": "RPBE", "program": "dft", "in_general": "The crystal is relaxed with density functional theory in a plane-wave PAW code, using RPBE, a GGA functional, with spin. DFT starts from a learned potential's guess (PET-MAD or PET-OMat) where that lies near the starting structure, and from the starting structure too where the guess goes far. A few collinear magnetic orders are tried wherever a moment survives, and the relaxation keeps the starting symmetry unless such an order lowers it. All this is at 0 K, for perfectly ordered crystals, without zero-point energy, spin–orbit coupling, a Hubbard U or long-range dispersion forces."}, "structure": {"cell": {"a": 5.851, "c": 4.913}, "sites": [["Ba", "2b", "1/3", "2/3", 0], ["Mn", "2a", 0, 0, 0.1905], ["O", "6c", 0.1466, 0.8534, 0.4381]], "relaxed_in": "RPBE", "starting_structure": "a calculated one from the Materials Project", "before_relaxation": {"space_group": "P6_3mc", "cell": {"a": 5.721, "c": 4.882}, "sites": [["Ba", "2b", "1/3", "2/3", 0], ["Mn", "2a", 0, 0, 0.2344], ["O", "6c", 0.1477, 0.8523, 0.4842]]}}, "values": {"volume_Å3_per_atom": 14.57, "density_g_per_cm3": 5.48, "formation_energy_eV_per_atom": -2.164, "band_gap_eV": 2.02, "least_direct_gap_eV": 2.24, "magnetic_order": "antiferromagnetic", "net_spin_moment_μB_per_formula_unit": 0.0, "largest_atomic_spin_moment_μB": 2.29}, "measured": ["Measured at an unlisted temperature, in space group P6_3cm: a = 9.847 Å and c = 4.808 Å (Cussen and Battle, Chemistry of Materials 12, 831, 2000; COD 4002229). The relaxed volume is 8.2% larger. The relaxed crystal is more symmetric than the measured one: its cell's shape differs by strains of up to 0.5%, and its atoms are displaced by up to 0.19 Å. The measured crystal has three times as many atoms in its primitive cell."], "notes_on_the_results": {"notes": ["Relaxed BaMnO₃: space group P6_3mc, 10 atoms in the primitive cell, 14.57 Å³ per atom, 5.48 g/cm³", "Neighbours: Ba has 12 O (3 at 2.87, 6 at 2.95 and 3 at 3.35 Å) [BaO₁₂ anticuboctahedron]. Mn has 6 O (3 at 1.92 and 3 at 1.94 Å) [MnO₆ octahedron, angles 83 to 96°]. O has 2 Mn at 1.92 and 1.94 Å (79° apart) and 4 Ba (1 at 2.87, 2 at 2.95 and 1 at 3.35 Å). The shortest Mn–Mn distance is 2.46 Å and Ba–Mn 3.51 Å.", "DFT ends in this structure both from the starting structure and from a learned potential's guess.", "Formation energy: −2.164 eV per atom, from bcc Ba (space group Im-3m), α-Mn (space group I-43m, taken as ferrimagnetic, unlike the real metal) and O₂ molecules.", "Magnetism: antiferromagnetic, with no net moment. Spins are opposed in all of the Mn–Mn pairs at 2.46 Å. The spins form alternating (102) layers, 2.2 Å apart. The moments within atomic spheres, whose radii are about 0.4 of each atom's shortest bond and so grow with it, are Mn ±2.29 μB.", "This is the lowest state found from seven collinear starts. On the structure relaxed from parallel spins, rougher runs with fewer k-points give the states these energies in meV per Mn, by the share of Mn–Mn pairs that are opposed: this order (all at 2.51 Å and 2/3 at 5.85 Å), −168; all at 2.51 Å and none at 5.85 Å, −166; half at 2.51 Å and 2/3 at 5.85 Å, −87; half at 2.51 Å and none at 5.85 Å, −86; parallel, 0. With each relaxed and with the full k-points, this state lies 184 meV per Mn below parallel spins. The list leaves out further states, from −1.9 up.", "Band gap (RPBE): 2.02 eV, indirect. The least direct gap is 2.24 eV. That is in the zone of the magnetic cell, which is twice as large as the crystal's primitive cell and folds its bands."]}, "run_times": {"this_calculation": ["The learned potential PET-OMat, first guess at the structure, which DFT may not use (10 atoms): 10 s on 4 vCPUs (Intel Xeon).", "RPBE single point, 14 runs: from 4 s (10 atoms, 5×5×5 k-mesh, light settings) to 28 s (20 atoms, 90 k-points, spin-polarised, light settings) on 4 vCPUs, summing to 3.0 min.", "RPBE single point, 2 runs (20 atoms, spin-polarised): 11 s (108 k-points, light settings) and 12 s (144 k-points) on 16 vCPUs (AMD EPYC).", "RPBE relaxation, 2 runs (10 atoms, spin-polarised, 7 steps): 13 s (80 k-points) and 17 s (150 k-points) on 4 vCPUs (AMD EPYC).", "RPBE relaxation, 2 runs (20 atoms, spin-polarised): 12 s (32 k-points, 7 steps) and 28 s (36 k-points, 6 steps) on 16 vCPUs.", "RPBE single point with band energies, 2 runs (20 atoms, 144 k-points, spin-polarised): 11 s (bands at 15 k-points) and 46 s (bands at 72 k-points) on 16 vCPUs (AMD EPYC).", "Together these used 47 vCPU-minutes."]}}